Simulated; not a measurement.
{"formula": "YbH2", "space_group": "Fm-3m", "property": "orbital make-up of the electronic states", "method": {"name": "r²SCAN, with Löwdin's projections of the states", "program": "our DFT code", "known_error": "In our tests on 61 crystals, our DFT code and VASP agreed within 0.05 eV on a centre and 1 point on a share nine times in ten, but another choice of orbitals often changes a share by 10 to 60% of itself, and typically moves a centre by 0.1 eV, or by 0.3 for an early metal's d and 0.7 for a metal's p."}, "notes": ["Our DFT code projects the states on free atoms' orbitals, made orthogonal by Löwdin's method, and our own script averages over energy, so counts and shares are approximate.", "A shell's centre is the mean energy of the middle 80% of its filled states, over all its element's atoms, and its marks are the means around their 10% and 90% points. Its count includes its share of the bonds, so a formally empty shell has one too.", "Energies are from the Fermi level, and states are counted down to −12 eV, or −17 for Yb 5d. A shell may have gaps between its marks, so its centre is a mean and needn't be a level. Weight in a distant band can pull a mark far out, and the centre too.", "Densities of states are of both spins, and are converged to about 5%, except beside narrow peaks and in dips. Those at the Fermi level are averaged over about 0.1 eV, so beside a steep edge they take in its tail.", "The rest of the states lies in shells that aren't named, such as most elements' outer s, or in no orbital, as between the atoms. Most metals' empty p shells aren't projected on, so their neighbours' counts and shares take in part of that weight.", "The d shell of Yb is wide enough to take in part of the neighbours' states, so its weight in the filled states and at the Fermi level can be too high.", "These states are calculated without spin–orbit coupling, which would split Yb 4f.", "The remaining notes are on the crystal's structure and ground state.", "r²SCAN binds trivalent Yb too weakly, by about 0.6 eV for each Yb atom beyond its usual error, and divalent YbCl₂ by 0.4, in our tests against measurement. It also puts Yb's filled 4f levels too high, which narrows the gap of a compound of divalent Yb or closes it."], "caution": "The crystal's structure or ground state is in some doubt; see the notes after the results.", "values": {"filled_shells": {"Yb 5d": {"electrons_per_atom": 1.7, "centre_eV": -4.01, "lower_mark_eV": -6.0, "upper_mark_eV": -0.5}, "Yb 4f": {"electrons_per_atom": 13.7, "centre_eV": -0.59, "lower_mark_eV": -0.7, "upper_mark_eV": -0.3}, "H 1s": {"electrons_per_atom": 1.1, "centre_eV": -4.68, "lower_mark_eV": -6.4, "upper_mark_eV": -3.6}}, "states_at_the_fermi_level_per_eV_per_atom": 1.13, "mean_states_per_eV_per_atom_in_ranges_from_the_fermi_level": {"−1.5 to 0 eV": 3.11, "−0.3 to 0 eV": 1.16, "0 to 0.3 eV": 0.48, "0 to 1.5 eV": 0.27}, "shares_at_the_fermi_level_percent": {"Yb 4f": 85, "Yb 5d": 13, "H 1s": 1, "the rest": 1}, "states_at_the_fermi_level_per_eV_per_atom_of_its_element": {"Yb 5d": 0.43, "Yb 4f": 2.88, "H 1s": 0.025}}, "structure": {"cell": {"a": 5.217}, "sites": [["Yb", "4a", 0, 0, 0], ["H", "8c", 0.25, 0.25, 0.25]], "relaxed_in": "r²SCAN", "starting_structure": "a calculated one from the Materials Project"}, "ground_state": {"method": "r²SCAN", "program": "our DFT code", "energy_above_hull_meV_per_atom": 0, "magnetic_order": "antiferromagnetic", "kind_of_order_is_decided_in_this_method": false}, "notes_on_the_results": {"notes": ["Within 1.5 eV of the Fermi level the density of states, per eV and atom and averaged over about 0.1 eV, is highest (14.14) at −0.65 eV. It stays above half of that from −0.78 to −0.53 eV. Unaveraged, it is under 0.002, as in a gap or a very light band, from about −2.17 to −1.17 eV.", "The remaining notes are on the crystal's structure and ground state.", "The magnetic order is undecided, since the lowest states are too close to rank with confidence. DFT often gives a metal weak moments that the real one lacks, so this one's may not be real.", "Spin–orbit coupling takes the ground state's density of states at the Fermi level from 1.13 to 1.55 per eV per atom. So large a change may come from a sharp peak, and is then unreliable."]}, "run_times": {"this_property": ["Our DFT code, r²SCAN single point with density of states (6 atoms, 11×11×11 k-mesh, 21×21×21 k-mesh for the density of states, spin-polarised): 52 s on 16 vCPUs (AMD EPYC)."]}}